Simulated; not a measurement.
{"material": "amorphous Si₈₄Al₁₀Mg₆ oxide", "nominal_atomic_percent": {"Al": 3.46, "Mg": 2.08, "O": 65.4, "Si": 29.07}, "how_its_cells_were_made": "The learned potential PET-MAD-S 1.6 cooled 6 melts of about 101 atoms (starting temperature 4000 to 4500 K) at 89 to 99 K/ps, with its pressure corrected to DFT's, to 45% of their starting temperature, and then to 300 K in a few ps. VASP, in r²SCAN+rVV10 without spin, then relaxed each glass's atoms and volume at 0 K. Springs kept the hot anions from pairing. So fast a quench leaves more disorder than a real glass has, and the composition may really crystallise or unmix.", "cell": "Number 2 of 6. One cell's values scatter about the glass's.", "atoms_in_the_cell": {"Al": 4, "Mg": 2, "O": 66, "Si": 29}, "structure": {"method": "A learned potential's quench, last relaxed in r²SCAN+rVV10 by our DFT code.", "cubic_cell_side_angstrom": 11.427, "positions_angstrom": {"Al": [[7.3, 5.57, 3.79], [8.5, 10.71, 7.14], [7.67, 2.09, 8.36], [1.95, 10.25, 9.62]], "Mg": [[6.39, 4.27, 1.39], [2.35, 6.69, 6.27]], "O": [[8.07, 5.16, 2.13], [3.29, 1.78, 10.66], [9.52, 0.28, 6.18], [10.87, 4.05, 9.6], [2.18, 2.33, 8.37], [10.43, 10.14, 10.54], [3.51, 11.42, 1.41], [2.19, 3.98, 0.26], [2.01, 11.16, 6.24], [9.03, 10.15, 1.44], [2.33, 8.63, 9.94], [0.23, 0.67, 4.58], [7.71, 4.88, 5.28], [1.98, 8.47, 6.78], [11.24, 7.92, 9.31], [9.16, 4.69, 7.55], [2.31, 4.69, 7.38], [7.08, 2.08, 10.0], [0.6, 10.17, 8.35], [1.96, 5.78, 4.71], [7.03, 3.19, 7.23], [5.64, 5.27, 3.15], [9.07, 0.9, 11.39], [7.84, 10.12, 10.56], [1.57, 11.19, 11.02], [5.23, 1.34, 2.8], [3.75, 4.21, 9.65], [1.66, 1.7, 1.4], [0.55, 6.12, 2.44], [4.83, 3.52, 0.62], [7.23, 0.39, 7.92], [7.76, 7.2, 3.39], [0.02, 3.4, 7.18], [1.83, 6.12, 9.53], [7.64, 7.28, 0.58], [7.49, 9.66, 6.24], [5.65, 8.87, 11.42], [4.57, 10.32, 3.51], [10.46, 5.66, 0.16], [6.23, 11.35, 0.79], [11.18, 3.3, 0.82], [5.42, 8.57, 5.18], [9.4, 2.21, 8.45], [11.29, 9.79, 5.79], [5.15, 10.56, 7.02], [9.63, 10.41, 3.9], [5.5, 10.81, 9.69], [7.79, 0.57, 2.87], [7.16, 2.36, 1.19], [6.08, 6.72, 9.88], [8.84, 3.6, 11.19], [5.81, 8.21, 7.75], [1.58, 3.86, 2.84], [0.8, 7.48, 0.26], [7.05, 9.61, 3.18], [2.83, 0.81, 3.91], [1.97, 2.38, 5.78], [9.4, 9.65, 8.18], [3.17, 5.95, 2.38], [9.88, 7.42, 1.83], [6.7, 5.75, 7.53], [4.98, 7.88, 2.77], [3.04, 11.26, 8.81], [5.26, 6.27, 0.81], [4.82, 1.5, 8.32], [4.11, 6.3, 8.08]], "Si": [[1.19, 9.83, 6.71], [6.0, 9.24, 6.53], [4.7, 6.35, 2.37], [8.39, 10.49, 2.89], [7.66, 4.61, 6.86], [1.26, 3.26, 1.39], [2.46, 0.72, 0.44], [11.17, 6.69, 1.19], [6.29, 10.29, 10.99], [3.0, 5.32, 8.76], [1.2, 7.52, 10.12], [10.36, 4.14, 11.13], [3.61, 3.49, 11.1], [6.16, 7.33, 11.37], [6.57, 1.03, 1.94], [10.5, 11.05, 5.1], [8.39, 6.8, 1.95], [3.32, 1.37, 8.95], [4.0, 0.27, 2.94], [1.75, 0.9, 5.11], [5.59, 9.08, 3.64], [1.83, 5.46, 3.19], [5.63, 0.07, 8.24], [5.71, 6.72, 8.31], [10.18, 3.58, 8.19], [9.14, 10.69, 11.35], [10.65, 9.42, 9.08], [8.08, 2.18, 11.23], [1.6, 3.19, 7.12]]}}, "density": {"method": "The volume that VASP's r²SCAN+rVV10 gave after the learned potential's quench.", "known_error": "It was 4% from the measured density (root mean square) in 45 oxide glasses and dense films.", "g_per_cm3": 2.26}, "thermal_conductivity": {"method": "Calculated by the harmonic theory of Allen and Feldman, in r²SCAN+rVV10 without spin, by our plane-wave PAW DFT code. That relaxed the cell's atoms again at its volume, to 0.003 eV/Å, and found its force constants by perturbation theory, at 500 eV and Γ. They were interpolated to 4×4×4 wavevectors, with the long-ranged forces of the Born charges. A mode's diffusivity sums its couplings to the others by the heat flux, and we gave that sum's delta function a Gaussian's standard deviation of 1.5 meV, which is four spacings of the lower half of the modes. The modes have Bose–Einstein statistics, and the structure is frozen at every temperature. Anharmonicity, the long free paths of sound waves, any electrons' heat and a film's interfaces are left out.", "known_error": "It usually reads low, and it failed its check on films. For about 55 bulk oxide glasses at room temperature, it gave a median 0.8 of the measured value, and 0.65 to 1.1 for eight in ten. About a quarter of those were measured as diffusivities, which we multiplied by our own heat capacities. For 19 oxide and nitride films the median was 0.8 too, but that range was 0.5 to 1.6, and it predicted the changes between one laboratory's films no better than assuming none. In–Zn and In–Ga–Zn oxides read 0.45 to 0.75, and no oxide of Hf or Zr could be checked. Other temperatures are nearly unchecked, and the cold values can be much lower still, as Si₃N₄'s was at 100 K.", "at_300_k_w_per_m_k": 0.918, "along_x_y_and_z_at_300_k_w_per_m_k": [0.933, 0.838, 0.983], "by_temperature_w_per_m_k": {"100 K": 0.457, "150 K": 0.636, "200 K": 0.76, "250 K": 0.85, "300 K": 0.918, "400 K": 1.01, "500 K": 1.07, "600 K": 1.11}}, "dielectric_response": {"method": "Perturbation theory in r²SCAN+rVV10 by our DFT code, on a shifted 2×2×2 mesh, with the ions' part from the harmonic modes at Γ. One soft mode can dominate that part in a cell.", "known_error": "These weren't themselves checked against measurements. In 356 oxide cells both constants were a median 2% above those of a method in VASP, whose static constant erred by about 25% against measured oxides. That one was 1.6 to 1.8 times too high for five of nine films with much La or Zr, and only 0.4 to 0.6 of the four highest measured constants, those of Nb₂O₅, SrTa₂O₆, LaLuO₃ and a bismuth borate.", "electronic_dielectric_constant": 2.18, "static_dielectric_constant": 4.22, "mean_born_charges_e": {"Al": 2.52, "Mg": 2.07, "O": -1.61, "Si": 3.17}}, "run_times": ["r²SCAN+rVV10 relaxation, perturbation theory with a field and Allen–Feldman sums in our DFT code (101 atoms): 450 s on 16 vCPUs (AMD EPYC)."]}